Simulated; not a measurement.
{"formula": "Cs2SrMgI6", "space_group": "Fm-3m", "property": "effective masses", "method": {"name": "r²SCAN+rVV10 without spin–orbit coupling or phonons, as the bare bands' conductivity masses, averaged over each edge's carriers at 300 K", "program": "The DFT code and BoltzTraP2 26.3.1", "known_error": "In our tests against HSE06 with spin–orbit coupling, r²SCAN's mean masses were 8% off for the electrons of 12 semiconductors and 13% off for the holes of nine, which were mostly too light."}, "notes": ["The distance to the next band is the least at one k-point, among the states within 0.1 eV of the edge.", "Spin–orbit coupling on its heavy atoms can change the masses markedly.", "Spin–orbit coupling splits a degenerate valence top, and in our tests on nine cubic crystals made the holes' density-of-states mass 1.8 times lighter.", "The remaining notes are on the crystal's structure and ground state.", "The gap of a halide in r²SCAN+rVV10 is typically 25 to 35% too narrow, by our tests.", "With spin–orbit coupling a gap in r²SCAN+rVV10 is usually too narrow, so it needn't be nearer the real one than the gap without."], "values": {"electron_mass_mₑ": 0.35, "electron_density_of_states_mass_mₑ": 0.33, "effective_density_of_conduction_states_at_300_K_per_cm3": 4.8e+18, "conduction_bottom_at": "Γ", "distance_to_the_next_conduction_band_eV": 0.68, "hole_mass_mₑ": 1.3, "hole_density_of_states_mass_mₑ": 5.3, "effective_density_of_valence_states_at_300_K_per_cm3": 3e+20, "valence_top_at": "Γ", "distance_to_the_next_valence_band_eV": 0.0}, "structure": {"cell": {"a": 12.134}, "sites": [["Cs", "8c", 0.25, 0.25, 0.25], ["Sr", "4a", 0, 0, 0], ["Mg", "4b", 0.5, 0.5, 0.5], ["I", "24e", 0.2619, 0, 0]], "relaxed_in": "r²SCAN+rVV10", "starting_structure": "a calculated one from the Alexandria database"}, "ground_state": {"method": "r²SCAN+rVV10", "program": "dft", "energy_above_hull_meV_per_atom": 40, "magnetic_order": "none"}, "notes_on_the_results": {"notes": ["Three bands meet at the valence top, to within 5 meV."]}, "run_times": {"this_property": ["r²SCAN+rVV10 single point with band energies, 2 runs (10 atoms, 3×3×3 k-mesh): 7 s (bands at 1 k-point) and 11 s (bands at 10 k-points) on 4 vCPUs (Intel Xeon).", "r²SCAN+rVV10 single point with band energies, 5 runs (10 atoms, 3×3×3 k-mesh): from 8 s (bands at 51 k-points) to 28 s (bands at 320 k-points) on 16 vCPUs, summing to 86 s.", "BoltzTraP2, band interpolation and Boltzmann transport (10 atoms, 7 bands, 244 irreducible k-points): 7 s on 4 vCPUs (Intel Xeon).", "Together these used 25 vCPU-minutes."]}}